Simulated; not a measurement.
{"formula": "CuInTe2", "space_group": "I-42d", "property": "sound speeds, the Debye temperature, and rough estimates of the thermal conductivity", "method": {"name": "Christoffel's equation for sound, starting from the crystal as relaxed in rVV10", "program": "VASP 6.6.1", "run_in": "rVV10", "by_quantity": ["Debye temperature, longitudinal speed of sound, transverse speed of sound: rVV10, from the elastic constants"], "in_general": "The elastic constants, from strained cells in the ground state's own method, give the speeds and the Debye temperature. Cahill's model gives the conductivity of a glass, and Slack's formula a rough one for the crystal, with no scattering calculated and the anharmonicity guessed from Poisson's ratio. In our test on 51 measured crystals, with r²SCAN's elastic constants, Slack's was typically off by a factor of 2.6, either way. The ground state's own program gives the stresses. Our own scripts fit the elastic constants to them, and apply the published formulas."}, "values": {"longitudinal_sound_speed_of_a_polycrystal_in_km/s": 3.44, "shear_sound_speed_of_a_polycrystal_in_km/s": 1.77, "Debye_mean_of_the_sound_speeds_in_km/s": 1.96, "highest_sound_speed_in_any_direction_in_km/s": 3.67, "lowest_sound_speed_in_any_direction_in_km/s": 1.37, "acoustic_impedance_of_a_polycrystal_in_MRayl": 19.5, "Debye_temperature_from_the_elastic_constants_in_K": 185, "least_lattice_thermal_conductivity_at_300_K_by_Cahill's_model_in_W/(m_K)": 0.38, "lattice_thermal_conductivity_at_300_K_by_Slack's_formula_in_W/(m_K)": null}, "structure": {"cell": {"a": 6.327, "c": 12.703}, "sites": [["Cu", "4a", 0, 0, 0], ["In", "4b", 0, 0, 0.5], ["Te", "8d", 0.2139, 0.25, 0.125]], "relaxed_in": "rVV10", "starting_structure": "a measured one from the Crystallography Open Database"}, "notes_on_the_results": {"notes": ["Sound, from the elastic constants by VASP's rVV10: in a polycrystal 3.44 km/s lengthwise and 1.77 in shear, from a bulk modulus of 43.3 GPa, a shear modulus of 17.8 GPa and a density of 5.66 g/cm³. Its acoustic impedance is 19.5 MRayl.", "The three waves' speeds in km/s are 3.19, 2.11 and 2.09 along a; 3.19, 2.09 and 2.09 along c. Over all directions they range from 1.37 to 3.67.", "Debye temperature: 185 K, from a mean speed of 1.96 km/s, which is over the single crystal's directions and weights the slowest waves most.", "Cahill's model gives 0.38 W/(m K) at 300 K for the conductivity that its lattice would have as a glass, which is roughly the least that it could have.", "In rVV10 it is a metal, whose electrons carry and scatter heat, so Slack's estimate is left out."]}, "run_times": {"this_calculation": ["The learned potential PET-OMat, finite-difference Hessian to precondition DFT's relaxation, 4 runs (8 atoms): 9 to 12 s each on 4 vCPUs (Intel Xeon), summing to 43 s.", "VASP, rVV10 relaxation in a fixed cell for the elastic constants, 4 runs (8 atoms, 11×11×11 k-mesh, 3 steps): 13 to 40 min each on 16 vCPUs, summing to 1.7 h.", "Together these used 27 vCPU-hours."]}}